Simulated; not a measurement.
{"formula": "Li3MnV(P2O7)2", "space_group": "P1", "property": "relaxed structure and formation energy", "method": {"name": "r²SCAN+U (U = 1.7 eV on Mn and 1 eV on V)", "program": "dft", "known_error": "On oxides and halides with a U in our tests, it missed measured formation enthalpies by 0.03 eV per atom and volumes by 1% on average. Its competing phases and elements may have used any of our builds. Put on one zero, their energies agreed within 0.13 meV per atom in nine of ten, but about one magnetic run in fifty ended in another state."}, "notes": ["A learned potential took the relaxation's first steps, and DFT finished it. No distortion of lower symmetry was looked for, except any that an order of spins or orbitals brings, so the crystal may be unstable against one.", "The hull is built from a list of measured and predicted phases of these elements, in the same method. Most of those were relaxed by a learned potential and then loosely by DFT, which in a few left the potential's cell as it was.", "The energies of the metals with a U, and of O₂, F₂ and Cl₂, each have a shift that is fitted to measured formation enthalpies.", "A label such as Li1 counts that element's sites, in the structure's order.", "The formation energy is relative to bcc Li, Mn's fitted energy, V's fitted energy, black P (measured enthalpies usually start from red P or else from white P, which lies higher) and O₂'s fitted energy.", "Our list of phases has no other structure of this formula, so none was compared.", "The relaxed crystal is itself among the listed phases, one from the Materials Project.", "In our tests on oxides, the gap in r²SCAN with a U missed measured ones by 0.5 eV on average, and was about as often too wide as too narrow.", "r²SCAN+U can choose the wrong magnetic order, or give one to a crystal that really has none."], "caution": "Some of these results are doubtful; see the notes after them.", "values": {"formation_energy_eV_per_atom": -2.555, "energy_above_hull_meV_per_atom": 13, "band_gap_eV": 1.72, "gap_is_direct": false, "least_direct_gap_eV": 1.73, "density_g_per_cm3": 2.9, "volume_Å3_per_atom": 11.8, "magnetic_order": "ferromagnetic", "kind_of_order_is_decided_in_this_method": false, "net_moment_μB_per_formula_unit": 7.0, "dimensions_of_bonding": 3, "is_polar": true, "nearest_neighbours_Å": {"P–O": 1.5, "Li–O": 1.91, "V–O": 1.97, "Mn–O": 2.06}, "neighbours": {"Li1 and Li3": "4 O at 1.91 to 2.15 Å [LiO₄, with angles of 72 to 170°]", "Li2": "4 O at 1.92 to 2.03 Å [LiO₄, with angles of 83 to 167°]", "Mn": "6 O at 2.06 to 2.39 Å [MnO₆ octahedron, uneven bonds, angles 75 to 103°]", "V": "6 O at 1.97 to 2.08 Å [VO₆ octahedron, angles 81 to 97°]", "P1, P2, P3 and P4": "4 O at 1.50 to 1.62 Å", "O1, O3, O4, O7 and O13": "1 P at 1.53 Å, 1 V at 1.97 to 2.08 Å and 1 Li at 1.96 to 2.05 Å", "O2, O8 and O14": "1 P at 1.51 to 1.53 Å, 1 Li at 1.91 to 1.99 Å and 1 Mn at 2.13 to 2.19 Å", "O5": "1 P at 1.50 Å and 1 Mn at 2.06 Å (P–O–Mn 134°)", "O6 and O11": "1 P at 1.52 to 1.53 Å, 2 Li at 1.96 to 2.15 Å and 1 Mn at 2.20 to 2.39 Å", "O9 and O12": "2 P at 1.60 to 1.62 Å (131 to 134° apart)", "O10": "1 P at 1.50 Å and 1 V at 2.02 Å (P–O–V 133°)"}, "shortest_distances_of_other_pairs_Å": {"Li–Mn": 2.88, "Li–V": 2.89, "Li–Li": 3.14}, "lowest_mixture_of_other_formulas": [{"formula": "Li2MnP2O7", "space_group": "P2_1/c", "share_of_atoms": 0.522, "formation_energy_eV_per_atom": -2.549, "structure_is_from": "the Materials Project"}, {"formula": "LiVP2O7", "space_group": "P2_1", "share_of_atoms": 0.478, "formation_energy_eV_per_atom": -2.587, "structure_is_from": "the Materials Project"}], "energy_above_that_mixture_meV_per_atom": 13}, "structure": {"cell": {"a": 4.972, "b": 7.026, "c": 8.226, "alpha": 89.25, "beta": 89.84, "gamma": 70.79}, "sites": [["Li", "1a", 0, 0, 0], ["Li", "1a", 0.1054, 0.5652, 0.6891], ["Li", "1a", 0.4577, 0.2455, 0.1962], ["Mn", "1a", 0.477, 0.1735, 0.8209], ["V", "1a", 0.0635, 0.6277, 0.3412], ["P", "1a", 0.0607, 0.9834, 0.6166], ["P", "1a", 0.4815, 0.816, 0.1348], ["P", "1a", 0.6777, 0.3819, 0.5149], ["P", "1a", 0.8825, 0.4285, 0.022], ["O", "1a", 0.0512, 0.4247, 0.1786], ["O", "1a", 0.0708, 0.4074, 0.875], ["O", "1a", 0.1163, 0.7842, 0.5286], ["O", "1a", 0.1967, 0.7836, 0.1702], ["O", "1a", 0.3224, 0.0411, 0.6373], ["O", "1a", 0.4061, 0.0159, 0.0412], ["O", "1a", 0.4784, 0.4312, 0.3682], ["O", "1a", 0.5203, 0.4137, 0.6749], ["O", "1a", 0.6468, 0.648, 0.0061], ["O", "1a", 0.6671, 0.8078, 0.2798], ["O", "1a", 0.7303, 0.2727, 0.0321], ["O", "1a", 0.8435, 0.1449, 0.4957], ["O", "1a", 0.9044, 0.4852, 0.5095], ["O", "1a", 0.9076, 0.9767, 0.7773]], "relaxed_in": "r²SCAN+U (U = 1.7 eV on Mn and 1 eV on V)", "before_relaxation": {"source": "a calculated one from the Materials Project", "space_group": "P1", "cell": {"a": 5.046, "b": 7.094, "c": 8.38, "alpha": 89.14, "beta": 89.82, "gamma": 70.91}, "sites": [["Li", "1a", 0, 0, 0], ["Li", "1a", 0.0947, 0.566, 0.6901], ["Li", "1a", 0.4551, 0.2476, 0.1954], ["Mn", "1a", 0.4709, 0.1743, 0.8223], ["V", "1a", 0.0585, 0.6287, 0.3432], ["P", "1a", 0.0501, 0.985, 0.6203], ["P", "1a", 0.4826, 0.8163, 0.1356], ["P", "1a", 0.6682, 0.3825, 0.5173], ["P", "1a", 0.8815, 0.4294, 0.0244], ["O", "1a", 0.049, 0.4251, 0.1793], ["O", "1a", 0.0678, 0.4095, 0.8786], ["O", "1a", 0.104, 0.7868, 0.5329], ["O", "1a", 0.2014, 0.783, 0.1734], ["O", "1a", 0.31, 0.042, 0.6428], ["O", "1a", 0.4061, 0.0151, 0.0416], ["O", "1a", 0.4685, 0.4292, 0.3725], ["O", "1a", 0.5125, 0.4142, 0.6758], ["O", "1a", 0.6461, 0.6483, 0.0084], ["O", "1a", 0.6697, 0.811, 0.2776], ["O", "1a", 0.7298, 0.2738, 0.0336], ["O", "1a", 0.8361, 0.1466, 0.4991], ["O", "1a", 0.8901, 0.4891, 0.5098], ["O", "1a", 0.8956, 0.9784, 0.7786]]}}, "notes_on_the_results": {"notes": ["Through its 4 O, Li1 shares edges with 1 Mn and 1 P, and corners with 2 Li (Li–O–Li 106 to 120°), 1 Mn, 1 V and 2 P. Through its 4 O, Li2 shares edges with 1 Mn and 1 V, and corners with 4 P. Through its 4 O, Li3 shares edges with 1 Mn and 1 V, and corners with 2 Li (Li–O–Li 106 to 120°) and 4 P. Through its 6 O, Mn shares edges with 3 Li, and corners with 1 Li and 6 P. Through its 6 O, V shares edges with 2 Li, and corners with 1 Li and 6 P. Through its 4 O, each P shares an edge with 0 to 1 Li, and corners with 1 to 4 Li, 1 to 2 Mn, 1 to 2 V and 1 P (P–O–P 131 to 134°).", "The magnetic order is undecided, since the lowest states are too close to rank with confidence.", "The gap depends on the order: in r²SCAN+U and on the same k-points, another state, with opposed spins and no net moment, has a gap that is 0.11 eV wider.", "Occupations of the d shells' natural orbitals, out of 1 for each spin, with U = 1.7 eV on Mn and 1 eV on V: Mn, majority 1.00 × 3, 0.99 × 2 and minority 0.08 × 2, 0.03, 0.02 × 2; V, majority 0.99 × 2, 0.24, 0.20, 0.13 and minority 0.20, 0.18, 0.09, 0.06 × 2.", "The electrons with a U may settle in several states, and this is the lowest that a search found in this cell.", "The band gap is indirect, from the zone-boundary point k = (0.5, 0, −0.5) to the zone-boundary point k = (0.5, 0.5, 0). Both edges of the gap belong to the majority spin. The least direct gap within one spin lies at the zone-boundary point k = (0.5, 0, −0.5). Here k is in the reciprocal axes of the conventional cell."]}, "run_times": {"relaxation_and_ground_state": ["The learned potential PET-OMat, first guess at the structure, which DFT may not use (23 atoms): 10 s on 4 vCPUs (AMD EPYC).", "r²SCAN+U single point, 31 runs (spin-polarised): from 9 s (23 atoms, 24 k-points, light settings) to 5.5 min (92 atoms, 48 k-points) on 16 vCPUs, summing to 22 min.", "r²SCAN+U search for the lowest filling of the orbitals, 2 runs (23 atoms, 12 k-points, spin-polarised, light settings): 30 s to 2.8 min each on 4 vCPUs (Intel Xeon).", "r²SCAN+U relaxation (23 atoms, 40 k-points, spin-polarised, 7 steps): 66 s on 16 vCPUs (Intel Xeon).", "r²SCAN+U single point with band energies, 2 runs (23 atoms, 192 k-points, spin-polarised): 68 s (bands at 67 k-points) and 2.4 min (bands at 154 k-points) on 16 vCPUs (Intel Xeon).", "Together these used 7.4 vCPU-hours."]}}